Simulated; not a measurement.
{"formula": "KF·2H2O", "space_group": "Pmc2_1", "property": "point defect", "of": {"defect": "Er on K's site"}, "method": {"name": "r²SCAN+rVV10 supercell at one k-point, searched from several starting structures in PBEsol, corrected for its size, and set against HSE06's band edges, with the 4f electrons of Er held in the core, as many as Er³⁺ has", "program": "VASP 6.6.1, with our DFT code for the band edges and the permittivity, and pydefect 0.10.1 for the correction", "known_error": "This sort of defect wasn't checked systematically, but donors' levels deeper than 0.1 eV were 0.4 eV from measured ones on average, and anion vacancies' 0.6 eV; any level at which the 4f shell of Er gains or loses an electron is missing, and so is any charge that needs one; formation energies were 0.5 eV off for Schottky and Frenkel pairs, nearly all in halides, and a like calculation of neutral oxygen vacancies was 0.8 eV off."}, "notes": ["Charges from +2 to 0 were calculated, in a supercell of 64 atoms whose images lie 9.6 Å apart. There, at one mean-value k-point, away from Γ, VASP relaxed twelve defect structures with PBEsol, and then, with r²SCAN+rVV10, the best at each charge that the defect held. A relaxation stops, often at its first step in the second functional, once it is predicted to gain under 4 meV more in the first or 8 meV in the second, and that gain is counted. One that runs out of steps may have up to 50 meV left. The size correction (after Kumagai and Oba) uses a static permittivity of 3.7 to 4.6 by axis.", "Only the nearest neighbours are listed, so longer bonds may be left out.", "The remaining notes are on the crystal's structure and ground state.", "The gap in r²SCAN+rVV10 is typically 20 to 30% too narrow, by our tests."], "caution": "Some of these results are doubtful; see the notes after them.", "values": {"stable_charges": null, "transition_levels": null, "formation_energy_with_fermi_level_at_valence_band_top_eV": null, "formation_energy_with_fermi_level_in_mid_gap_eV": null}, "structure": {"cell": {"a": 4.054, "b": 5.099, "c": 8.654}, "sites": [["K", "2a", 0, 0.1093, 0], ["O", "2a", 0, 0.3009, 0.2903], ["O", "2b", 0.5, 0.2068, 0.6048], ["H", "2b", 0.5, 0.2739, 0.7106], ["H", "2b", 0.5, 0.3621, 0.5386], ["H", "4c", 0.1906, 0.4054, 0.3228], ["F", "2b", 0.5, 0.4028, 0.893]], "relaxed_in": "r²SCAN+rVV10", "starting_structure": "a calculated one from the Materials Project"}, "ground_state": {"method": "r²SCAN+rVV10", "program": "our DFT code", "energy_above_hull_meV_per_atom": 0, "magnetic_order": "none"}, "notes_on_the_results": {"notes": ["The band edges are HSE06's, by our DFT code, 7.3 eV apart. Aligned by the mean electrostatic potential, HSE06's valence-band top lies 0.94 eV below r²SCAN+rVV10's, and its conduction-band bottom 0.50 eV above r²SCAN+rVV10's, whose gap is 5.83 eV with the supercell's settings. Unless it is said below, a deep level stays put while those edges move, so its depth changes by that edge's shift.", "The defect's levels aren't settled, since at a charge of +2 and +1 the whole cell rearranged. Started from the same rearrangement, the perfect supercell gains nothing that matters in PBEsol, so the rearrangement is the defect's own, and reaches too far for this cell.", "The study goes on without counting those runs of the defect, so none of the numbers below is settled. As the Fermi level rises through the gap, the defect's charge goes from +2 to +1, then 0. (+2/+1) lies 5.01 eV above the valence-band top and 2.27 eV below the conduction-band bottom: its electron traps itself on a single Er (one with 2 F and 4 O neighbours). That comes from the closed shell's own orbital, counted from the band edge, which avoids the self-interaction that spreads such a carrier. This level moves with that edge, so HSE06's shift is no part of its depth. (+1/0) isn't settled: it comes out 6.18 eV above the valence-band top and 1.10 eV below the conduction-band bottom, but would move towards the trapped electron's level by as much as that one is too deep. The crossing (+2/0) doesn't depend on that, and lies 5.59 eV above the valence-band top.", "At a charge of +2, it has 2 F at 2.16 Å, 4 O at 2.25 to 2.32 Å and 6 H at 2.82 to 2.95 Å, where K had 2 F at 2.68 Å, 4 O at 2.70 to 2.77 Å and 8 H at 3.01 to 3.27 Å (of which 2 H are now 3.22 Å away). At a charge of 0, it has 2 F at 2.06 to 2.09 Å, 4 O at 2.40 to 2.46 Å and 7 H at 2.94 to 3.05 Å, where K had 2 F at 2.68 Å, 4 O at 2.70 to 2.77 Å and 8 H at 3.01 to 3.27 Å (of which 1 H is now 3.83 Å away), and 2 F atoms have moved 1.2 Å off their sites. At a charge of +1 the defect has the trapped electron. 81% of its orbital is on one Er. The Er's 2 bonds to F, of 2.16 Å, lengthen by between 0.06 and 0.15 Å, and its 4 bonds to O, of 2.25 to 2.32 Å, lengthen by between 0.05 and 0.11 Å.", "Formation energy, not settled: 2.61 eV with the Fermi level in mid-gap (−4.66 eV at the valence-band top and 6.52 eV at the conduction-band bottom), under the conditions of growth that favour the defect most, with chemical potentials, counted from the elements at 0 K, of −7.86 eV for Er and −2.26 eV for K, in equilibrium with H₂ gas at 1000 K and 1 bar, solid K₂ErF₅ from the Materials Project and solid KOH·4H₂O from the Materials Project. Where the energy is below zero, the defect would form until it had moved the Fermi level.", "At a charge of +1 the defect can capture a hole from the valence-band top, which frees 5.01 eV. Its luminescence isn't settled, since its levels aren't, so these numbers are only for information. The atoms then move, by 3.9 amu^½ Å in mass-weighted distance, and give 1.45 eV to phonons, so the emission peaks at 3.56 eV. Of that relaxation, 0.63 eV is the correction for the cell's size, mostly for the ions' polarisation beyond it. The motion and its forces are only those within the cell. By the forces that set off that motion, the phonons' mean energy is 82 meV, and so the Huang–Rhys factor is 18. That makes the band 0.81 eV wide at half its height in the cold, and 0.85 eV at 300 K. The two states' parabolas cross 2.2 eV up, which is the classical barrier to capture without light. Any error in HSE06's gap passes into these energies.", "At a charge of +2, +1 and 0 at least one starting structure didn't settle, or rearranged the whole cell, and is left out. The 4f electrons of Er are held in the core, so any band edge, level or trapping that they would bring is left out. No run was made at a negative charge, since the search stops where PBEsol shows no level of the defect's own for more electrons, so such a state isn't ruled out.", "These further numbers aren't settled. States at a charge of +2 and +1 aren't counted, since the whole cell rearranged. If they are counted, then by r²SCAN+rVV10's own states, at +2, +1 and 0, without the trapped one, (+2/+1) lies 1.91 eV below the conduction-band bottom, and (+1/0) lies 1.18 eV below the conduction-band bottom. The formation energy in mid-gap is then 2.34 eV, under the conditions of growth that favour the defect most."]}, "run_times": {"this_property": ["Our DFT code, r²SCAN single point, 2 runs (16 atoms): 8 s (48 k-points) and 15 s (210 k-points) on 4 vCPUs (AMD EPYC).", "Our DFT code, r²SCAN single point with band energies (16 atoms, 48 k-points, bands at 85 k-points): 7 s on 16 vCPUs (AMD EPYC).", "Our DFT code, r²SCAN single point with band energies, 2 runs (16 atoms, 48 k-points): 8 s (bands at 8 k-points) and 10 s (bands at 16 k-points) on 4 vCPUs (AMD EPYC).", "Our DFT code, HSE06 single point (16 atoms, 32 k-points): 20 s on 16 vCPUs (Intel Xeon).", "Our DFT code, r²SCAN single point with band energies (16 atoms, 108 k-points, bands at 4 k-points): 14 s on 4 vCPUs (Intel Xeon).", "Our DFT code, r²SCAN DFPT Γ-point phonons, permittivity and Born charges with their ground state (16 atoms, 48 k-points, further k-points of its own for the field's response): 39 s on 4 vCPUs (AMD EPYC 9R45).", "pydefect, finite-size charge corrections, 14 runs: 2 to 4 s each on 4 vCPUs, summing to 32 s.", "Its runs, timed or not, include those on the perfect crystal, and any on an element, but not those behind its hull of competing phases."]}}